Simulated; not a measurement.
{"series": "Guests making the same hops into vacancies of amorphous W₂N: hop 2, between sites of W", "what_changes": "the guest", "about": "These values are gathered from the members' own records, and the series may have further members that aren't given here. A pair of members is compared in the methods that have both. The methods disagree on it if two put it in opposite orders, each by more than any stated margin, and it's otherwise too close to tell if one is within that margin. Signs are counted likewise. A percentage is null where the mean size is within the margin. Agreement between methods doesn't show that they're right.", "quantities": [{"quantity": "the energy of putting the guest on that site, against both elements, in eV", "methods_and_checks": ["Plane-wave PAW DFT, on paths that a learned potential proposed, in cells of 100 to 120 atoms that learned potentials quenched. The other methods are single points on them, and PBEsol's and RPBE's are scaled to their own volumes. This sort of host hasn't been checked. In metallic glasses, changes between guests in the main method's mean activation over the host's own atom missed those in measured activation energies of diffusion by 105% of their size. Sites differ, and one guest's barriers in one host scatter by a median 60% of their mean."], "members": [{"member": "Li", "r²SCAN": 1.0, "PBEsol": 1.06, "RPBE": 0.93}, {"member": "Be", "r²SCAN": 0.21, "PBEsol": 0.28, "RPBE": 0.18}, {"member": "B", "r²SCAN": 1.0, "PBEsol": 0.98, "RPBE": 0.98}, {"member": "Na", "r²SCAN": 3.08, "PBEsol": 3.18, "RPBE": 3.13}, {"member": "Mg", "r²SCAN": 0.91, "PBEsol": 0.98, "RPBE": 0.92}, {"member": "Al", "r²SCAN": -0.54, "PBEsol": -0.44, "RPBE": -0.47}, {"member": "Si", "r²SCAN": -0.59, "PBEsol": -0.75, "RPBE": -0.54}, {"member": "P", "r²SCAN": -0.13, "PBEsol": -0.4, "RPBE": -0.04}, {"member": "K", "r²SCAN": 6.15, "PBEsol": 5.88, "RPBE": 6.25}, {"member": "Ti", "r²SCAN": -0.69, "PBEsol": -0.65, "RPBE": -0.61}, {"member": "V", "r²SCAN": -0.44, "PBEsol": -0.34, "RPBE": -0.37}, {"member": "Cr"}, {"member": "Mn"}, {"member": "Fe"}, {"member": "Co"}, {"member": "Ni"}, {"member": "Cu", "r²SCAN": 0.61, "PBEsol": 0.61, "RPBE": 0.59}, {"member": "Zn", "r²SCAN": 0.33, "PBEsol": 0.37, "RPBE": 0.42}, {"member": "Ga", "r²SCAN": -0.17, "PBEsol": -0.18, "RPBE": -0.04}, {"member": "Ge", "r²SCAN": 0.07, "PBEsol": -0.12, "RPBE": 0.13}, {"member": "Y", "r²SCAN": 1.32, "PBEsol": 1.1, "RPBE": 1.24}, {"member": "Zr", "r²SCAN": -0.29, "PBEsol": -0.35, "RPBE": -0.28}, {"member": "Nb", "r²SCAN": -0.42, "PBEsol": -0.39, "RPBE": -0.39}, {"member": "Mo", "r²SCAN": -0.09, "PBEsol": -0.09, "RPBE": -0.09}, {"member": "Ru", "r²SCAN": -0.16, "PBEsol": -0.11, "RPBE": -0.14}, {"member": "Rh", "r²SCAN": -0.34, "PBEsol": -0.33, "RPBE": -0.32}, {"member": "Pd", "r²SCAN": 0.18, "PBEsol": 0.04, "RPBE": 0.14}, {"member": "Ag", "r²SCAN": 1.6, "PBEsol": 1.4, "RPBE": 1.56}, {"member": "In", "r²SCAN": 1.05, "PBEsol": 1.05, "RPBE": 1.28}, {"member": "Sn", "r²SCAN": 0.79, "PBEsol": 0.73, "RPBE": 0.93}, {"member": "Sb", "r²SCAN": 1.09, "PBEsol": 0.89, "RPBE": 1.18}, {"member": "La", "r²SCAN": 2.87, "PBEsol": 2.39, "RPBE": 2.67}, {"member": "Hf", "r²SCAN": -0.41, "PBEsol": -0.43, "RPBE": -0.34}, {"member": "Ta", "r²SCAN": -0.41, "PBEsol": -0.34, "RPBE": -0.35}, {"member": "Re", "r²SCAN": -0.28, "PBEsol": -0.18, "RPBE": -0.2}, {"member": "Ir", "r²SCAN": -0.63, "PBEsol": -0.54, "RPBE": -0.56}, {"member": "Pt", "r²SCAN": -0.58, "PBEsol": -0.57, "RPBE": -0.52}, {"member": "Au", "r²SCAN": 0.78, "PBEsol": 0.62, "RPBE": 0.78}, {"member": "Bi", "r²SCAN": 2.61, "PBEsol": 2.25, "RPBE": 2.62}]}, {"quantity": "the guest's binding to the vacancy, positive where they attract, in eV", "methods_and_checks": ["Plane-wave PAW DFT, on paths that a learned potential proposed, in cells of 100 to 120 atoms that learned potentials quenched. The other methods are single points on them, and PBEsol's and RPBE's are scaled to their own volumes. This sort of host hasn't been checked. In metallic glasses, changes between guests in the main method's mean activation over the host's own atom missed those in measured activation energies of diffusion by 105% of their size. Sites differ, and one guest's barriers in one host scatter by a median 60% of their mean."], "members": [{"member": "Li", "r²SCAN": 0.0, "PBEsol": 0.04, "RPBE": 0.02}, {"member": "Be", "r²SCAN": -0.2, "PBEsol": -0.17, "RPBE": -0.17}, {"member": "B", "note": "The guest's places with and without the vacancy are 2.1 Å apart, so the difference between two sites would count as binding."}, {"member": "Na", "r²SCAN": 0.56, "PBEsol": 0.6, "RPBE": 0.58}, {"member": "Mg", "r²SCAN": 0.25, "PBEsol": 0.23, "RPBE": 0.25}, {"member": "Al", "note": "Its record lists a doubt.", "r²SCAN": 0.05, "PBEsol": 0.03, "RPBE": 0.06}, {"member": "Si", "note": "Its record lists a doubt.", "r²SCAN": 0.09, "PBEsol": 0.05, "RPBE": 0.1}, {"member": "P", "note": "Its record lists a doubt.", "r²SCAN": 0.46, "PBEsol": 0.38, "RPBE": 0.45}, {"member": "K", "note": "The guest's places with and without the vacancy are 1.1 Å apart, so the difference between two sites might count as binding."}, {"member": "Ti", "r²SCAN": 0.0, "PBEsol": 0.0, "RPBE": -0.01}, {"member": "V", "r²SCAN": -0.16, "PBEsol": -0.14, "RPBE": -0.13}, {"member": "Cr"}, {"member": "Mn"}, {"member": "Fe"}, {"member": "Co"}, {"member": "Ni"}, {"member": "Cu", "r²SCAN": -0.1, "PBEsol": -0.08, "RPBE": -0.05}, {"member": "Zn", "r²SCAN": 0.02, "PBEsol": 0.04, "RPBE": 0.08}, {"member": "Ga", "r²SCAN": 0.12, "PBEsol": 0.1, "RPBE": 0.16}, {"member": "Ge", "r²SCAN": 0.25, "PBEsol": 0.21, "RPBE": 0.27}, {"member": "Y", "r²SCAN": 0.84, "PBEsol": 0.84, "RPBE": 0.8}, {"member": "Zr", "r²SCAN": 0.36, "PBEsol": 0.35, "RPBE": 0.33}, {"member": "Nb", "r²SCAN": 0.07, "PBEsol": 0.06, "RPBE": 0.03}, {"member": "Mo", "r²SCAN": 0.03, "PBEsol": 0.03, "RPBE": 0.03}, {"member": "Ru", "r²SCAN": 0.03, "PBEsol": 0.0, "RPBE": 0.04}, {"member": "Rh", "r²SCAN": 0.04, "PBEsol": 0.01, "RPBE": 0.05}, {"member": "Pd", "note": "Its record lists a doubt.", "r²SCAN": 0.09, "PBEsol": 0.06, "RPBE": 0.1}, {"member": "Ag", "r²SCAN": 0.26, "PBEsol": 0.24, "RPBE": 0.28}, {"member": "In", "r²SCAN": 0.57, "PBEsol": 0.53, "RPBE": 0.58}, {"member": "Sn", "r²SCAN": 0.62, "PBEsol": 0.56, "RPBE": 0.61}, {"member": "Sb", "note": "The guest's places with and without the vacancy are 1.0 Å apart, so the difference between two sites might count as binding."}, {"member": "La", "r²SCAN": 1.57, "PBEsol": 1.41, "RPBE": 1.39}, {"member": "Hf", "r²SCAN": 0.15, "PBEsol": 0.14, "RPBE": 0.13}, {"member": "Ta", "r²SCAN": 0.11, "PBEsol": 0.12, "RPBE": 0.1}, {"member": "Re", "r²SCAN": -0.05, "PBEsol": -0.05, "RPBE": -0.03}, {"member": "Ir", "r²SCAN": 0.02, "PBEsol": -0.02, "RPBE": 0.03}, {"member": "Pt", "note": "Its record lists a doubt.", "r²SCAN": 0.07, "PBEsol": 0.04, "RPBE": 0.08}, {"member": "Au", "note": "Its record lists a doubt.", "r²SCAN": 0.24, "PBEsol": 0.22, "RPBE": 0.25}, {"member": "Bi", "r²SCAN": 1.12, "PBEsol": 1.01, "RPBE": 1.09}]}, {"quantity": "the hop's barrier, in eV", "methods_and_checks": ["Plane-wave PAW DFT, on paths that a learned potential proposed, in cells of 100 to 120 atoms that learned potentials quenched. The other methods are single points on them, and PBEsol's and RPBE's are scaled to their own volumes. This sort of host hasn't been checked. In metallic glasses, changes between guests in the main method's mean activation over the host's own atom missed those in measured activation energies of diffusion by 105% of their size. Sites differ, and one guest's barriers in one host scatter by a median 60% of their mean."], "members": [{"member": "Li", "r²SCAN": 0.32, "PBEsol": 0.32, "RPBE": 0.31}, {"member": "Be", "r²SCAN": 0.84, "PBEsol": 0.73, "RPBE": 0.77}, {"member": "B", "note": "Its record lists a doubt.", "r²SCAN": 1.56, "PBEsol": 1.5, "RPBE": 1.53}, {"member": "Na", "r²SCAN": 0.17, "PBEsol": 0.21, "RPBE": 0.19}, {"member": "Mg", "r²SCAN": 0.44, "PBEsol": 0.36, "RPBE": 0.38}, {"member": "Al", "note": "Its record lists a doubt.", "r²SCAN": 0.9, "PBEsol": 0.7, "RPBE": 0.77}, {"member": "Si", "note": "Its record lists a doubt.", "r²SCAN": 0.19, "PBEsol": 0.1, "RPBE": 0.15}, {"member": "P", "note": "Its record lists a doubt.", "r²SCAN": 0.16, "PBEsol": 0.01, "RPBE": 0.12}, {"member": "K", "note": "From both sites the guest relaxed to within 1 Å of one place, so it makes no hop between them."}, {"member": "Ti", "r²SCAN": 0.9, "PBEsol": 0.83, "RPBE": 0.81}, {"member": "V", "r²SCAN": 1.22, "PBEsol": 1.13, "RPBE": 1.09}, {"member": "Cr"}, {"member": "Mn"}, {"member": "Fe"}, {"member": "Co"}, {"member": "Ni"}, {"member": "Cu", "r²SCAN": 0.62, "PBEsol": 0.55, "RPBE": 0.52}, {"member": "Zn", "note": "From both sites the guest relaxed to within 1 Å of one place, so it makes no hop between them."}, {"member": "Ga", "note": "From both sites the guest relaxed to within 1 Å of one place, so it makes no hop between them."}, {"member": "Ge", "note": "The guest hardly rests at its start, as its path rises by under 0.05 eV, on the band or in the single points."}, {"member": "Y", "r²SCAN": 0.46, "PBEsol": 0.58, "RPBE": 0.51}, {"member": "Zr", "r²SCAN": 0.84, "PBEsol": 0.85, "RPBE": 0.82}, {"member": "Nb", "r²SCAN": 1.17, "PBEsol": 1.09, "RPBE": 1.06}, {"member": "Mo", "r²SCAN": 1.5, "PBEsol": 1.37, "RPBE": 1.37}, {"member": "Ru", "r²SCAN": 1.52, "PBEsol": 1.33, "RPBE": 1.37}, {"member": "Rh", "note": "From both sites the guest relaxed to within 1 Å of one place, so it makes no hop between them."}, {"member": "Pd", "note": "Its record lists a doubt.", "PBEsol": 0.68, "RPBE": 0.66}, {"member": "Ag", "r²SCAN": 0.53, "PBEsol": 0.52, "RPBE": 0.47}, {"member": "In", "note": "From both sites the guest relaxed to within 1 Å of one place, so it makes no hop between them."}, {"member": "Sn", "note": "From both sites the guest relaxed to within 1 Å of one place, so it makes no hop between them."}, {"member": "Sb", "note": "From both sites the guest relaxed to within 1 Å of one place, so it makes no hop between them."}, {"member": "La", "note": "From both sites the guest relaxed to within 1 Å of one place, so it makes no hop between them."}, {"member": "Hf", "r²SCAN": 0.87, "PBEsol": 0.81, "RPBE": 0.79}, {"member": "Ta", "r²SCAN": 1.36, "PBEsol": 1.25, "RPBE": 1.23}, {"member": "W", "r²SCAN": 1.78, "PBEsol": 1.6, "RPBE": 1.62}, {"member": "Re", "r²SCAN": 2.02, "PBEsol": 1.79, "RPBE": 1.83}, {"member": "Ir", "note": "From both sites the guest relaxed to within 1 Å of one place, so it makes no hop between them."}, {"member": "Pt", "note": "Its record lists a doubt.", "r²SCAN": 1.05, "PBEsol": 0.9, "RPBE": 0.9}, {"member": "Au", "note": "Its record lists a doubt.", "r²SCAN": 0.67, "PBEsol": 0.62, "RPBE": 0.58}, {"member": "Bi", "note": "From both sites the guest relaxed to within 1 Å of one place, so it makes no hop between them."}]}, {"quantity": "the energy of forming the vacancy beside the guest and making the hop, over that for the host's own atom, in eV", "methods_and_checks": ["Plane-wave PAW DFT, on paths that a learned potential proposed, in cells of 100 to 120 atoms that learned potentials quenched. The other methods are single points on them, and PBEsol's and RPBE's are scaled to their own volumes. This sort of host hasn't been checked. In metallic glasses, changes between guests in the main method's mean activation over the host's own atom missed those in measured activation energies of diffusion by 105% of their size. Sites differ, and one guest's barriers in one host scatter by a median 60% of their mean."], "members": [{"member": "Li", "r²SCAN": -1.47, "PBEsol": -1.32, "RPBE": -1.34}, {"member": "Be", "r²SCAN": -0.74, "PBEsol": -0.7, "RPBE": -0.68}, {"member": "B", "note": "The guest's places with and without the vacancy are 2.1 Å apart, so the difference between two sites would count as binding."}, {"member": "Na", "r²SCAN": -2.18, "PBEsol": -1.99, "RPBE": -2.0}, {"member": "Mg", "r²SCAN": -1.59, "PBEsol": -1.48, "RPBE": -1.49}, {"member": "Al", "note": "Its record lists a doubt.", "r²SCAN": -0.93, "PBEsol": -0.94, "RPBE": -0.9}, {"member": "Si", "note": "Its record lists a doubt.", "r²SCAN": -1.69, "PBEsol": -1.55, "RPBE": -1.57}, {"member": "P", "note": "Its record lists a doubt.", "r²SCAN": -2.08, "PBEsol": -1.97, "RPBE": -1.94}, {"member": "K", "note": "From both sites the guest relaxed to within 1 Å of one place, so it makes no hop between them."}, {"member": "Ti", "r²SCAN": -0.88, "PBEsol": -0.77, "RPBE": -0.8}, {"member": "V", "r²SCAN": -0.4, "PBEsol": -0.34, "RPBE": -0.4}, {"member": "Cr"}, {"member": "Mn"}, {"member": "Fe"}, {"member": "Co"}, {"member": "Ni"}, {"member": "Cu", "r²SCAN": -1.07, "PBEsol": -0.98, "RPBE": -1.05}, {"member": "Zn", "note": "From both sites the guest relaxed to within 1 Å of one place, so it makes no hop between them."}, {"member": "Ga", "note": "From both sites the guest relaxed to within 1 Å of one place, so it makes no hop between them."}, {"member": "Ge", "note": "The guest hardly rests at its start, as its path rises by under 0.05 eV, on the band or in the single points."}, {"member": "Y", "r²SCAN": -2.17, "PBEsol": -1.86, "RPBE": -1.91}, {"member": "Zr", "r²SCAN": -1.3, "PBEsol": -1.11, "RPBE": -1.13}, {"member": "Nb", "r²SCAN": -0.69, "PBEsol": -0.58, "RPBE": -0.59}, {"member": "Mo", "r²SCAN": -0.31, "PBEsol": -0.26, "RPBE": -0.27}, {"member": "Ru", "r²SCAN": -0.29, "PBEsol": -0.28, "RPBE": -0.29}, {"member": "Rh", "note": "From both sites the guest relaxed to within 1 Å of one place, so it makes no hop between them."}, {"member": "Pd", "note": "Its record lists a doubt.", "r²SCAN": -1.11, "PBEsol": -0.98, "RPBE": -1.06}, {"member": "Ag", "r²SCAN": -1.52, "PBEsol": -1.33, "RPBE": -1.43}, {"member": "In", "note": "From both sites the guest relaxed to within 1 Å of one place, so it makes no hop between them."}, {"member": "Sn", "note": "From both sites the guest relaxed to within 1 Å of one place, so it makes no hop between them."}, {"member": "Sb", "note": "From both sites the guest relaxed to within 1 Å of one place, so it makes no hop between them."}, {"member": "La", "note": "From both sites the guest relaxed to within 1 Å of one place, so it makes no hop between them."}, {"member": "Hf", "r²SCAN": -1.07, "PBEsol": -0.93, "RPBE": -0.96}, {"member": "Ta", "r²SCAN": -0.54, "PBEsol": -0.48, "RPBE": -0.49}, {"member": "Re", "r²SCAN": 0.28, "PBEsol": 0.24, "RPBE": 0.25}, {"member": "Ir", "note": "From both sites the guest relaxed to within 1 Å of one place, so it makes no hop between them."}, {"member": "Pt", "note": "Its record lists a doubt.", "r²SCAN": -0.81, "PBEsol": -0.74, "RPBE": -0.79}, {"member": "Au", "note": "Its record lists a doubt.", "r²SCAN": -1.35, "PBEsol": -1.2, "RPBE": -1.29}, {"member": "Bi", "note": "From both sites the guest relaxed to within 1 Å of one place, so it makes no hop between them."}]}]}